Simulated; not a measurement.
{"material": "amorphous Al₃₉Zn₃₄Sn₂₇ oxide", "family": "amorphous oxide semiconductors", "design": {"base": "Sn", "second": "Al", "second_percent": 39, "third": "Zn", "third_percent": 34, "fourth": null, "fourth_percent": 0}, "nominal_atomic_percent": {"Al": 15.82, "O": 59.43, "Sn": 10.95, "Zn": 13.79}, "method": "One cell of this glass, which learned potentials quenched from the melt and DFT then relaxed. One cell's values scatter about the glass's. Springs kept the hot anions from pairing. So fast a quench leaves more disorder than a real glass has, and the composition may really crystallise or unmix. VASP then calculated the cells in r²SCAN+rVV10 at one k-point, without spin. A cell counts as relaxed if no force is over 0.15 eV/Å. A learned potential proposes how the ions follow a strain or a field, and directions in which it slides are pinned. That can leave one cell's modulus a fifth too high. The moduli are Voigt's averages, an upper bound. Neighbours are counted within 1.32 times the cation's usual distance to its three nearest anions, and their means are over the cations. The mean bond length averages each kind of bond's median. The formation energy is from the elements' crystals and molecules, whose runs had their own cutoff and k-meshes, with no correction. The electrons' responses are plain r²SCAN's. The spectrum is of independent electrons on a finer mesh, with the empty bands raised by HSE06's shift. Tauc's line is fitted where α is 30,000 to 200,000 per cm, and no gap is given where it ends well below the cells' lowest transitions. The index is at 633 nm, from ε∞ in a finite field, with that spectrum's dispersion.", "check_against_measurements": {"summary": "Against measurements on dense films and bulk glasses of oxides and oxynitrides, this method's mean error, and its root-mean-square error in a change, were: density 1% low and 5% (45 cases); Young's modulus 18% low and 21% (29 cases); index 1% high and 3% (34 cases); dielectric constant κ 3% low and 37% (76 cases); Tauc gap 13% low and 23% (31 cases, and 1 with no value). Over amorphous materials of all sorts, they were 1% high and 2% for 50 bond lengths, and 1% high and 13% for 53 coordination numbers. No formation energy or thermal conductivity was compared.", "properties": {"density": {"bar": "met", "least_change_taken_as_resolved": "12%"}, "Young's modulus": {"bar": "missed, with an error in a change of 21% (23% among films), against a bar of 11% and 64% for predicting no change", "least_change_taken_as_resolved": "26%"}, "refractive index": {"bar": "missed, with an error in a change of 4.1% among films, against a bar of 3.5% and 19% for predicting no change", "least_change_taken_as_resolved": "7%"}, "dielectric constant κ": {"bar": "missed, with an error in a change of 37% (45% among films), against a bar of 15% and 90% for predicting no change", "least_change_taken_as_resolved": "57%"}, "mean bond length": {"bar": "missed, with an error in a change of 2.7% among films, against a bar of 2% and 22% for predicting no change", "least_change_taken_as_resolved": "4%"}, "mean coordination number": {"bar": "missed, with an error in a change of 13% (15% among films), against a bar of 10% and 69% for predicting no change", "least_change_taken_as_resolved": "17%"}}}, "atoms_in_the_cell": {"Al": 16, "O": 60, "Sn": 11, "Zn": 14}, "density_g_per_cm3": 5.126, "youngs_modulus_gpa": 112.111, "mean_coordination": 4.878, "mean_bond_length_angstrom": 1.95, "formation_energy_ev_per_atom": -2.261, "bulk_modulus_gpa": 111.682, "shear_modulus_gpa": 42.062, "failures": [], "structure_from_the_learned_potential": {"cubic_cell_side_angstrom": 10.542, "positions_angstrom": {"Al": [[6.189, 5.882, 2.793], [1.217, 5.669, 10.434], [2.5, 2.614, 3.108], [4.343, 8.16, 4.65], [1.971, 0.187, 8.41], [4.029, 0.206, 3.636], [9.384, 5.919, 2.533], [9.315, 4.617, 10.299], [4.912, 9.903, 7.015], [7.373, 7.621, 7.814], [6.484, 9.627, 9.724], [4.964, 3.274, 3.909], [0.249, 3.654, 4.05], [5.194, 1.935, 8.845], [9.367, 3.683, 6.569], [6.752, 1.971, 6.385]], "O": [[9.969, 3.013, 0.059], [7.655, 4.939, 10.118], [3.476, 1.901, 4.473], [5.175, 1.122, 7.165], [6.944, 2.485, 8.422], [1.857, 4.296, 4.187], [8.124, 10.237, 9.194], [2.121, 4.108, 9.936], [1.959, 5.082, 6.997], [5.87, 7.045, 4.109], [6.097, 9.025, 7.949], [3.023, 7.082, 3.843], [0.641, 9.932, 7.399], [10.415, 0.819, 9.374], [7.914, 7.891, 6.116], [9.621, 8.441, 0.627], [4.447, 4.525, 5.157], [2.919, 0.893, 2.262], [4.586, 5.625, 9.515], [10.29, 2.714, 5.42], [6.766, 9.47, 1.005], [9.733, 5.396, 6.376], [4.464, 9.014, 2.95], [2.998, 9.691, 4.832], [9.986, 7.274, 3.459], [6.302, 4.231, 3.165], [1.573, 8.834, 2.065], [6.005, 2.219, 4.835], [10.471, 9.981, 4.425], [3.874, 8.488, 0.207], [4.996, 6.385, 1.616], [6.959, 7.738, 9.657], [6.675, 5.945, 7.544], [2.079, 1.837, 7.611], [3.888, 3.412, 2.383], [9.365, 4.536, 3.554], [10.404, 0.246, 1.567], [2.385, 5.96, 1.154], [5.06, 3.095, 10.289], [1.72, 6.845, 9.11], [8.012, 9.508, 3.314], [7.942, 0.662, 6.195], [3.307, 9.693, 7.774], [7.737, 6.466, 2.14], [0.906, 7.379, 5.914], [7.715, 3.492, 6.134], [4.611, 3.468, 7.819], [10.152, 5.616, 0.981], [4.035, 7.123, 6.146], [2.377, 1.234, 10.036], [8.51, 1.715, 3.296], [9.36, 7.663, 8.346], [10.478, 5.152, 9.144], [5.346, 0.482, 9.843], [7.843, 1.756, 0.698], [5.369, 9.569, 5.318], [1.432, 9.437, 9.75], [0.8, 2.61, 2.747], [9.699, 2.907, 8.107], [5.418, 0.985, 2.634]], "Sn": [[8.569, 1.678, 9.38], [0.41, 6.368, 7.637], [10.044, 9.084, 2.595], [3.217, 7.588, 1.922], [6.155, 4.503, 8.893], [7.28, 0.548, 2.162], [0.976, 2.661, 9.159], [9.967, 9.329, 9.309], [2.787, 5.692, 5.262], [1.749, 10.51, 0.936], [1.308, 9.306, 5.672]], "Zn": [[3.232, 4.797, 8.385], [5.697, 5.948, 5.886], [3.893, 4.57, 0.772], [4.636, 1.62, 0.96], [5.265, 7.181, 10.37], [7.361, 9.559, 5.395], [9.339, 6.994, 5.276], [3.615, 2.364, 6.385], [9.76, 2.093, 1.781], [6.385, 8.466, 2.667], [8.174, 7.218, 0.416], [9.407, 1.02, 4.993], [7.716, 3.346, 4.137], [2.979, 8.254, 9.07]]}}, "structure_relaxed_by_dft": {"cubic_cell_side_angstrom": 10.538, "positions_angstrom": {"Al": [[6.187, 5.869, 2.801], [1.217, 5.671, 10.432], [2.498, 2.599, 3.104], [4.353, 8.149, 4.656], [1.967, 0.192, 8.4], [4.032, 0.196, 3.636], [9.376, 5.919, 2.534], [9.314, 4.609, 10.295], [4.905, 9.907, 7.015], [7.364, 7.626, 7.815], [6.482, 9.629, 9.722], [4.958, 3.259, 3.903], [0.25, 3.649, 4.044], [5.192, 1.94, 8.842], [9.351, 3.687, 6.564], [6.745, 1.97, 6.391]], "O": [[9.969, 3.011, 0.06], [7.657, 4.964, 10.12], [3.477, 1.897, 4.467], [5.175, 1.127, 7.166], [6.943, 2.49, 8.422], [1.854, 4.294, 4.178], [8.123, 10.233, 9.191], [2.119, 4.108, 9.942], [1.949, 5.068, 6.997], [5.872, 7.021, 4.127], [6.094, 9.033, 7.947], [3.021, 7.08, 3.848], [0.628, 9.938, 7.389], [10.414, 0.819, 9.365], [7.91, 7.897, 6.122], [9.611, 8.437, 0.625], [4.439, 4.517, 5.147], [2.923, 0.884, 2.258], [4.585, 5.63, 9.52], [10.28, 2.718, 5.419], [6.761, 9.48, 1.001], [9.723, 5.397, 6.369], [4.474, 9.0, 2.957], [2.995, 9.687, 4.827], [9.991, 7.268, 3.459], [6.301, 4.21, 3.144], [1.572, 8.83, 2.06], [5.999, 2.213, 4.841], [10.478, 9.981, 4.415], [3.876, 8.494, 0.209], [4.996, 6.394, 1.631], [6.958, 7.747, 9.653], [6.677, 5.944, 7.548], [2.08, 1.841, 7.6], [3.884, 3.403, 2.373], [9.359, 4.527, 3.543], [10.398, 0.245, 1.558], [2.383, 5.966, 1.154], [5.079, 3.104, 10.287], [1.717, 6.84, 9.103], [8.016, 9.495, 3.313], [7.945, 0.667, 6.206], [3.299, 9.689, 7.759], [7.73, 6.474, 2.147], [0.92, 7.373, 5.917], [7.694, 3.506, 6.138], [4.612, 3.476, 7.822], [10.141, 5.624, 0.975], [4.033, 7.109, 6.152], [2.369, 1.245, 10.026], [8.506, 1.709, 3.3], [9.36, 7.66, 8.343], [10.481, 5.135, 9.136], [5.341, 0.488, 9.841], [7.845, 1.748, 0.696], [5.363, 9.567, 5.32], [1.436, 9.436, 9.74], [0.799, 2.592, 2.749], [9.687, 2.906, 8.099], [5.417, 0.984, 2.642]], "Sn": [[8.566, 1.674, 9.372], [0.405, 6.364, 7.631], [10.042, 9.077, 2.588], [3.216, 7.592, 1.926], [6.152, 4.504, 8.897], [7.276, 0.546, 2.166], [0.976, 2.666, 9.143], [9.968, 9.324, 9.31], [2.778, 5.688, 5.263], [1.748, 10.507, 0.932], [1.308, 9.299, 5.671]], "Zn": [[3.228, 4.822, 8.387], [5.7, 5.923, 5.889], [3.888, 4.57, 0.768], [4.63, 1.623, 0.962], [5.274, 7.184, 10.376], [7.359, 9.562, 5.383], [9.317, 6.99, 5.268], [3.618, 2.391, 6.378], [9.745, 2.091, 1.779], [6.394, 8.446, 2.645], [8.187, 7.18, 0.392], [9.414, 1.012, 4.998], [7.704, 3.337, 4.14], [2.983, 8.249, 9.067]]}}, "run_times": ["melt and quench on the learned potential PET-MAD-S 1.6 (with VASP's single points, to correct its pressure), 6 runs (101 atoms): 1,670 to 3,248 s each on 16 vCPUs (AMD EPYC, Intel Xeon).", "r²SCAN+rVV10 relaxation in VASP, 6 runs (101 atoms): 660 to 1,928 s each on 16 vCPUs (AMD EPYC, Intel Xeon).", "r²SCAN response to a field in VASP, 4 runs (101 atoms): 1,326 to 1,998 s each on 16 vCPUs (AMD EPYC, Intel Xeon).", "r²SCAN+rVV10 force constants in VASP, 4 runs (101 atoms): 907 to 1,889 s each on 16 vCPUs (AMD EPYC, Intel Xeon).", "r²SCAN+rVV10 elastic constants in VASP, 6 runs (101 atoms): 1,889 to 2,779 s each on 16 vCPUs (AMD EPYC).", "HSE06 levels in VASP, 4 runs (101 atoms): 178 to 289 s each on 16 vCPUs (AMD EPYC, Intel Xeon).", "r²SCAN optical spectrum in VASP, 4 runs (101 atoms): 1,000 to 1,345 s each on 16 vCPUs (AMD EPYC)."]}